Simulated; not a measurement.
{"formula": "RbNaMoS4", "space_group": "P2_1/m", "property": "Bader charges", "method": {"name": "r²SCAN+rVV10, with Bader's analysis of the density", "program": "our DFT code", "known_error": "In our tests on over 100 crystals, our DFT code's and VASP's mean charges of an element differed by 0.01 e in the median, and by about 0.3 e at most, in perchlorates, where our DFT code's match a calculation with all the electrons."}, "notes": ["Sites are numbered by element in the order of the structure's list, and are given only where an element's atoms differ by 0.05 e or more.", "A Bader charge is not an oxidation state: in a salt it's usually smaller, and in an alloy it also counts how the atoms share the space.", "Our own script averages the atoms' charges, and gives any maximum of the density on a bond between two like atoms of a non-metal or metalloid to those atoms.", "The remaining notes are on the crystal's structure and ground state.", "The gap in r²SCAN+rVV10 is typically 20 to 30% too narrow, by our tests."], "values": {"mean_charges_e": {"Rb": 0.84, "Na": 0.88, "Mo": 1.61, "S": -0.83}, "charges_of_unlike_sites_e": {"S1": -0.81, "S2": -0.88, "S3": -0.83}, "mean_basin_volumes_Å3": {"Rb": 28.1, "Na": 9.8, "Mo": 14.2, "S": 34.6}}, "structure": {"cell": {"a": 6.498, "b": 6.86, "c": 9.016, "beta": 108.7}, "sites": [["Rb", "2e", 0.2168, 0.25, 0.4264], ["Na", "2e", 0.2723, 0.25, 0.9556], ["Mo", "2e", 0.7016, 0.25, 0.8155], ["S", "2e", 0.8983, 0.25, 0.0609], ["S", "2e", 0.9021, 0.25, 0.6597], ["S", "4f", 0.5132, 0.0045, 0.2311]], "relaxed_in": "r²SCAN+rVV10", "starting_structure": "a calculated one from the Alexandria database"}, "ground_state": {"method": "r²SCAN+rVV10", "program": "our DFT code", "energy_above_hull_meV_per_atom": 33, "magnetic_order": "none"}, "run_times": {"this_property": ["Our DFT code, r²SCAN+rVV10 single point with Bader charges (14 atoms, 96 k-points): 16 s on 16 vCPUs (Intel Xeon)."]}}